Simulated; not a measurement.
{"guest": "Sb", "face": "tetragonal WSi₂(112)", "about": "Sb in place of Si, from the face inwards. That bears on whether it gathers at the face of a growing film of WSi2, or is buried in it. The face was cut from the crystal with a = 3.23, c = 7.86 Å, with Si outermost. Its outer atoms shift off their symmetric places, in patterns that lie within 0.02 eV a cell of one another.", "method": "Plane-wave PAW DFT in VASP 6.6.1, with its usual datasets at 450 eV. rev-vdW-DF2 made the structures, from the proposals of the learned potential PET-MAD. RPBE, BEEF-vdW and r²SCAN+rVV10 are single points on those, with all lengths scaled to each one's own lattice. The face is an ideal one, in a small cell with no other defect, and energies are electronic unless they say otherwise. The slab is W20Si48, 10.4 Å thick with its lowest 20 atoms held, in a cell of 0.83 nm² by 24 Å. Its k-mesh is 3×2 shifted for structures and 4×4 shifted for energies, which are extrapolated from a Gaussian smearing of 0.2 eV, and have a dipole correction. The slab's runs have no spin, and each state was tested for a magnet from one start in rev-vdW-DF2. Against rev-vdW-DF2's, lengths are +0.5% in RPBE, +0.0% in BEEF-vdW, -0.6% in r²SCAN+rVV10. The guest is counted from SbH3 less 3/2 H2, in the gas, and the atom that it replaces from solid Si, which needn't be in equilibrium with this compound.", "search": "One Si atom was replaced in each of 4 of its planes. At each site, PET-MAD relaxed 32 starts up to 1.5 Å off the site, and DFT the lowest one or two that stayed within 2.4 Å of it and left the other atoms on theirs. Any structure in which whole planes of the film had slid was set aside, even if lower, since these values are for the unfaulted film. The guest may be lower between the atoms, on top of the face, or where a neighbour has filled the site, none of which is sought here, and nor is any barrier.", "known_errors": ["Our check against measurements, mostly quoted ones, had only lone atoms in pure metals, with no halogen and only two on a lattice site. It added the interstitials' zero-point energies. For the deepest H's energy against the enthalpy of solution in the bulk, in 14 cases (H), rev-vdW-DF2 was off by a mean 0.11 eV (24% of their mean size), and by 21% in the changes between them, which met our mark. The first figure is 42% in RPBE, 52% in BEEF-vdW and 23% in r²SCAN+rVV10. For the face's state against the deepest, beside the enthalpy of segregation, in 15 cases (C, S, Si and H), rev-vdW-DF2 was off by a mean 0.29 eV (23% of their mean size), and by 56% in the changes between them, which missed our mark. The first figure is 25% in RPBE, 25% in BEEF-vdW and 30% in r²SCAN+rVV10. Those on a lattice site were off by 0.70 eV (50%) and 0.75 eV (79%), against measurements that we had marked beforehand as weak.", "In random samples, the differences between a case's states and tops moved by a mean 0.01 eV (1% of their mean size) and at most 0.10 eV, in 174 cases, with two more k-points each way in rev-vdW-DF2. Lone atoms' formation energies then moved by a mean 0.01 eV (1% of their mean size) and at most 0.14 eV, in 171 cases. The Bader charges' grid wasn't tested.", "Our DFT code, a second code with its own datasets, differed on the energies between states and tops by a mean 0.02 eV (1% of their mean size) and at most 0.14 eV, in 122 cases, and in r²SCAN+rVV10 by a mean 0.02 eV (1% of their mean size) and at most 0.15 eV, in 122 cases. It didn't repeat the formation energies.", "On lattice sites, a larger slab moved those differences in rev-vdW-DF2 by a mean 0.11 eV (13% of their mean size) and at most 0.53 eV, in 18 cases, and the formation energies by a mean 0.09 eV (5% of their mean size) and at most 0.59 eV, in 20 cases.", "Between the atoms, a larger slab moved those differences in rev-vdW-DF2 by a mean 0.08 eV (4% of their mean size) and at most 0.37 eV, in 9 cases, and the formation energies by a mean 0.05 eV (4% of their mean size) and at most 0.20 eV, in 9 cases.", "With three times the starts, on the same potential, 1 of 119 states and 1 of 15 tops were new or over 0.05 eV lower."], "sites": [{"site_under_the_outermost_atoms_Å": 0.0, "the_guest_lies": "in the site", "formation_energy_eV": {"rev-vdW-DF2": -2.22, "RPBE": -1.74, "BEEF-vdW": -2.12, "r²SCAN+rVV10": -2.22, "range": "0.48 eV, 23% of their mean size", "signs": "agree"}, "energy_over_that_at_4.4_Å_eV": {"rev-vdW-DF2": -2.75, "RPBE": -2.83, "BEEF-vdW": -2.91, "r²SCAN+rVV10": -2.94, "range": "0.19 eV, 7% of their mean size", "signs": "agree"}, "in_rev-vdW-DF2": {"move_off_the_site_Å": 0.59, "height_over_the_clean_face's_outermost_atoms_Å": 0.58, "nearest_neighbours_Å": {"Si": [2.74, 2.92, 3.04, 3.24], "W": [2.86, 2.99]}, "bader_charge_e": 0.1, "largest_move_of_a_film_atom_Å": 0.2, "it_and_its_neighbours_Å": "Sb 0.00 0.00 0.58; Si -2.16 1.29 -0.52; W 0.13 -2.21 -1.23; Si 2.38 1.29 -0.52; W 0.14 2.38 -1.22; Si 0.12 0.09 -2.46; Si -2.13 -1.02 -1.63"}}, {"site_under_the_outermost_atoms_Å": 0.5, "the_guest_lies": "in the site", "formation_energy_eV": {"rev-vdW-DF2": -1.5, "RPBE": -0.98, "BEEF-vdW": -1.36, "r²SCAN+rVV10": -1.42, "range": "0.52 eV, 40% of their mean size", "signs": "agree"}, "energy_over_that_at_4.4_Å_eV": {"rev-vdW-DF2": -2.03, "RPBE": -2.07, "BEEF-vdW": -2.14, "r²SCAN+rVV10": -2.15, "range": "0.12 eV, 6% of their mean size", "signs": "agree"}, "in_rev-vdW-DF2": {"move_off_the_site_Å": 0.51, "height_over_the_clean_face's_outermost_atoms_Å": -0.01, "nearest_neighbours_Å": {"Si": [2.81, 2.85, 2.92, 2.92], "W": [2.85, 2.85, 3.03]}, "bader_charge_e": -0.06, "largest_move_of_a_film_atom_Å": 0.37, "it_and_its_neighbours_Å": "Sb 0.00 0.00 -0.01; Si 0.00 -2.28 -1.65; Si -0.01 2.32 -1.66; W 2.32 1.13 -1.22; W -2.33 1.13 -1.22; Si -2.62 -1.29 0.00; Si 2.62 -1.30 0.02; W 0.00 0.01 -3.04"}}, {"site_under_the_outermost_atoms_Å": 2.5, "the_guest_lies": "in the site", "formation_energy_eV": {"rev-vdW-DF2": 0.78, "RPBE": 1.34, "BEEF-vdW": 1.03, "r²SCAN+rVV10": 1.02, "range": "0.56 eV, 54% of their mean size", "signs": "agree"}, "energy_over_that_at_4.4_Å_eV": {"rev-vdW-DF2": 0.24, "RPBE": 0.25, "BEEF-vdW": 0.24, "r²SCAN+rVV10": 0.29, "range": "0.05 eV, 20% of their mean size", "signs": "agree"}, "in_rev-vdW-DF2": {"move_off_the_site_Å": 0.12, "height_over_the_clean_face's_outermost_atoms_Å": -2.41, "nearest_neighbours_Å": {"W": [2.66, 2.67, 2.71, 2.72, 2.74], "Si": [2.7, 2.74, 2.74, 2.75, 2.8, 3.18, 3.21, 3.22, 3.23]}, "bader_charge_e": 0.04, "largest_move_of_a_film_atom_Å": 0.52, "it_and_its_neighbours_Å": "Sb 0.00 0.00 -2.41; W -0.01 -2.34 -1.14; W -0.01 2.36 -1.16; Si -0.01 -2.31 -3.80; W 2.31 1.21 -3.14; W -2.33 1.21 -3.14; Si 2.32 -1.11 -1.46; W -0.01 0.06 -5.14; Si -2.35 -1.11 -1.51; Si -0.01 2.38 -3.79; Si -0.36 -0.12 0.37; Si 2.23 1.21 -0.48; Si 2.28 -1.07 -4.40; Si -2.29 1.22 -0.50; Si -2.30 -1.07 -4.40"}}, {"site_under_the_outermost_atoms_Å": 4.4, "the_guest_lies": "in the site", "formation_energy_eV": {"rev-vdW-DF2": 0.53, "RPBE": 1.09, "BEEF-vdW": 0.78, "r²SCAN+rVV10": 0.73, "range": "0.56 eV, 72% of their mean size", "signs": "agree"}, "in_rev-vdW-DF2": {"move_off_the_site_Å": 0.09, "height_over_the_clean_face's_outermost_atoms_Å": -4.33, "nearest_neighbours_Å": {"W": [2.66, 2.66, 2.72, 2.72, 2.75], "Si": [2.71, 2.71, 2.76, 2.76, 2.97, 3.16, 3.16]}, "bader_charge_e": 0.03, "largest_move_of_a_film_atom_Å": 0.26, "it_and_its_neighbours_Å": "Sb 0.00 0.00 -4.33; W 0.00 -2.35 -3.08; W 0.00 2.35 -3.08; Si -2.37 -1.16 -3.72; Si 2.37 -1.16 -3.72; W 2.32 1.18 -5.10; W -2.32 1.18 -5.10; W 0.00 0.03 -7.08; Si 0.00 2.35 -5.77; Si 0.00 -2.33 -5.80; Si 0.00 0.08 -1.35; Si -2.28 1.15 -2.47; Si 2.28 1.15 -2.47"}}], "doubts": ["Some of these results are doubtful; see the notes after them."], "notes_on_the_results": {"doubts": ["The state at 2.5 Å isn't the lowest that was found. A structure with one of the film's atoms moved by over 1.5 Å lies 0.04 eV lower, in rev-vdW-DF2 on the structures' mesh, and such structures weren't sought for themselves."]}, "run_times": ["rev-vdW-DF2 single points on a crystal at several volumes in VASP, 2 runs (2 to 3 atoms): 327 to 395 s each on 16 vCPUs (AMD EPYC, Intel Xeon).", "RPBE single points on a crystal at several volumes in VASP, 2 runs (2 to 3 atoms): 23 to 76 s each on 16 vCPUs (AMD EPYC, Intel Xeon).", "BEEF-vdW single points on a crystal at several volumes in VASP, 2 runs (2 to 3 atoms): 395 to 552 s each on 16 vCPUs (AMD EPYC).", "r²SCAN+rVV10 single points on a crystal at several volumes in VASP, 2 runs (2 to 3 atoms): 250 to 367 s each on 16 vCPUs (AMD EPYC).", "a search with the learned potential PET-MAD, 5 runs (68 atoms): 49 to 108 s each on 16 vCPUs (AMD EPYC).", "rev-vdW-DF2 relaxation of a slab in VASP, with the learned potential PET-MAD choosing the steps, 9 runs (68 atoms): 377 to 932 s each on 16 vCPUs (AMD EPYC, Intel Xeon).", "rev-vdW-DF2 single point on a slab in VASP, with Bader's charges by critic2, 6 runs (68 atoms): 480 to 1,194 s each on 16 vCPUs (AMD EPYC).", "RPBE, BEEF-vdW and r²SCAN+rVV10 single points on a slab in VASP, 5 runs (68 atoms): 2,967 to 3,765 s each on 16 vCPUs (AMD EPYC).", "rev-vdW-DF2 test for spin in VASP, 5 runs (68 atoms): 774 to 1,125 s each on 16 vCPUs (AMD EPYC).", "rev-vdW-DF2 relaxation of a molecule, and its single points in four functionals, in VASP, 2 runs (2 to 4 atoms): 132 to 213 s each on 16 vCPUs (AMD EPYC)."]}